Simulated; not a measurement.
{"formula": "La3CuO6", "space_group": "Cmc2_1", "property": "band gap and magnetic moments under pressure", "method": {"name": "r²SCAN, from cells of slightly less and more volume with the shape and atoms relaxed, at 0 K", "program": "dft", "known_error": "In our tests of r²SCAN on nine mostly stiff crystals without moments, the gap's dE/d ln V was on average 1.0 eV from the measured one and its dE/dP 7 meV per GPa, though a soft crystal's error per GPa can be many times that, and those tests say nothing of a magnet's slopes."}, "notes": ["The remaining notes are on the crystal's structure and ground state.", "r²SCAN can choose the wrong magnetic order, or give one to a crystal that really has none."], "caution": "Some of these results are doubtful; see the notes after them.", "structure": {"cell": {"a": 9.367, "b": 11.782, "c": 5.731}, "sites": [["La", "4a", 0, 0.1058, 0], ["La", "8b", 0.1941, 0.3924, 0.036], ["Cu", "4a", 0, 0.3112, 0.5675], ["O", "4a", 0, 0.2865, 0.2427], ["O", "4a", 0, 0.4522, 0.7315], ["O", "8b", 0.1499, 0.2424, 0.7395], ["O", "8b", 0.159, 0.0108, 0.2718]], "relaxed_in": "r²SCAN", "starting_structure": "a calculated one from the Alexandria database"}, "values": {"gap_slope_with_pressure_meV_per_GPa": -5.6, "gap_slope_with_log_volume_eV": 0.64, "least_direct_gap_slope_with_log_volume_eV": 0.48, "log_moment_slope_with_log_volume": 0.1, "hydrostatic_bulk_modulus_GPa": 115}, "ground_state": {"method": "r²SCAN", "program": "dft", "energy_above_hull_meV_per_atom": 85, "band_gap_eV": 0.69, "magnetic_order": "ferromagnetic"}, "notes_on_the_results": {"notes": ["With 2% less and more volume (steps of 0.02 in ln V), and the shape and atoms relaxed, in the same magnetic order, the pressure changes by +2.42 and −2.19 GPa, which is a bulk modulus of 115 GPa. Each 1% of volume changes a by 0.37%, b by 0.40% and c by 0.22%.", "The r²SCAN gap changes by −13 meV when squeezed and by +13 meV when stretched, so dE/d ln V is 0.64 eV and dE/dP is −5.6 meV per GPa.", "The least direct gap changes by −11 meV when squeezed and by +8 meV when stretched, so its dE/d ln V is 0.48 eV and its dE/dP is −4.1 meV per GPa.", "The integral of the spin density's size, which is 0.22 μB per atom, changes by −0.21% when squeezed and by +0.21% when stretched, so d ln m/d ln V is 0.10. The net moment doesn't change.", "A slope of under 1 eV in the volume is within the method's error, so even its sign is unsure.", "The remaining notes are on the crystal's structure and ground state.", "Another structure of this formula, one from OQMD in space group P2/m, lies 83 meV per atom below the crystal.", "Without a U, the gap in r²SCAN of a compound with moments on an open d shell can be several times too narrow."]}, "run_times": {"this_property": ["r²SCAN relaxation in a fixed cell, 6 runs (20 atoms, 120 k-points, spin-polarised): from 42 s (4 steps) to 62 s (5 steps) on 16 vCPUs (AMD EPYC), summing to 5.2 min.", "r²SCAN single point with band energies, 3 runs (20 atoms, 120 k-points, spin-polarised): from 37 s (bands at 44 k-points) to 42 s (bands at 43 k-points) on 16 vCPUs (AMD EPYC), summing to 2.0 min.", "Together these used 1.9 vCPU-hours."]}}